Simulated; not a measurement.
{"fragment": "NH2", "formula": "H2N", "covered_by": "N(CH3)2*, 5 in the cell, or 4.5 a nm²", "face": "Mo(110)", "about": "Part of a network of reactions for the thermal atomic layer deposition of Mo on itself. The slab was cut from the crystal at rev-vdW-DF2's lattice (a = 3.149 Å), and is 6.7 Å thick, with its lowest 50% of atoms held. In rev-vdW-DF2's tests of this slab with Cl, CO and an adatom, a finer k-mesh than the energies' moved an energy of adsorption by up to 0.03 eV (1.5%), a wider cell (where the site was the same) by 0.02 eV (0.8%), and more held layers by 0.02 eV (0.9%), where the percentages are of those energies' mean size. ", "method": "Plane-wave PAW DFT in our DFT code. rev-vdW-DF2 made the structures and vibrations, from starts that learned potentials proposed, and r²SCAN+rVV10, optB88-vdW and RPBE are single points on those structures. optB88-vdW is close kin to rev-vdW-DF2, so their agreement shows little. RPBE has no dispersion, so it binds large fragments too weakly, to the slab and to each other. A star marks what is adsorbed. Energies are electronic, with no zero-point energy unless they say so. PET-MAD ran with D3 dispersion. The slab is Mo64, with its lowest 32 atoms held, in a cell of 1.12 nm² by 22.5 Å, with a dipole correction. Its k-mesh is 2×2 shifted for structures and 3×3 for energies, which are extrapolated from a Gaussian smearing of 0.2 eV. Each energy had a search for lower electronic states. rev-vdW-DF2's also tested for a magnet, and the other methods have spin only where it found one. In a bond or a structure the slab's atoms are marked (s) and the layer's (l), and z is from the slab's highest atom under the layer alone. Atoms count as bonded within 1.22 times the sum of their covalent radii plus 0.1 Å, and hollows of different stacking aren't told apart. Wavenumbers are with the slab held still, so by the reduced mass the stretch of a bond to one of its atoms is too low, by up to about half where that atom is much the lighter. The layer is held still too, so the stretch of a heavy atom's bond to one of its light atoms can be several times too low. The layer's copies are spectators, and whatever the equation names is added to them. Every structure has that same count, which stay whole on the slab but are arranged anew, and its energy is taken against the layer alone, as its own search arranged it, which needn't be the lowest way. What is added can squeeze the spectators into the rest of a small cell, which can cost more than on a wide face at this coverage. Only a metal atom that is added, bare or in a complex, may bond to spectators, and not if one of its ligands is their like. Any other bond to one counts as another species, and so as another step. Whether such a layer would form, or last at a process's temperature, isn't tested here.", "the_layer_alone_in_rev-vdW-DF2": {"copies_by_their_bonds": {"N to 2 Mo": 3, "H to 1 Mo; N to 2 Mo": 2}}, "known_errors": ["Against 9 binding energies of H, O and small molecules on Ru, Rh and Ir, derived from measurements, the mean absolute error was 0.33 eV (29% of the mean size) in rev-vdW-DF2, 0.49 (43%) in r²SCAN+rVV10, 0.33 (29%) in optB88-vdW and 0.29 (25%) in RPBE. In rev-vdW-DF2, all of them were too strong. RPBE's error is mostly that of NH₃ and two alkanes, which it binds too weakly or not at all. In rev-vdW-DF2, 7 differences between them of over 0.2 eV (0.61 on average) were 25% off, and 100% had the right sign. So rev-vdW-DF2 missed our pass mark (0.2 eV and 25%, with differences under 50% off and 85% right in sign). Trends between faces are barely tested. No measured case had a halogen, a precursor or a large ligand, or was on Mo or a compound.", "That check is of clean faces. Among spectators only two values were checked, water's binding among O on Ru and CO's barrier to burning among O on Rh (with 0.44 of a layer, against the measured 0.5), and the mean absolute error was 0.18 eV (20% of the mean size) in rev-vdW-DF2, 0.33 (37%) in r²SCAN+rVV10, 0.18 (21%) in optB88-vdW and 0.27 (30%) in RPBE. These are too few for a pass.", "A lower arrangement may exist. A fragment that is no step's reactant has seldom had such a start.", "Of 161 random states and tops on covered faces, a search twice as long from another seed found one lower by over 0.1 eV for 29 (18%), by 1.12 eV at most, and only a higher one for 25. It found one for 1 of the 2 that had none.", "In 14 random cases with no spin in the narrower cells, VASP's r²SCAN+rVV10 gave the saddles' heights over their two ends within 0.008 eV of this program's on average (1.0% of their mean size), and 0.04 eV at worst."], "search": "The learned potential PET-MAD relaxed 56 starts, and then 32 changes to the lowest. Some were set aside, as a spectator broke up (4 starts); it bonded to a spectator (3 starts). Another learned potential relaxed the lowest again. DFT relaxed 2 of the proposed structures.", "reaction": "NH3(g) → NH2* + 0.5 H2(g)", "its_energy_eV": {"covered": {"rev-vdW-DF2": -0.84, "r²SCAN+rVV10": -0.9, "optB88-vdW": -0.91, "RPBE": -0.05, "range": "0.86 eV, 127% of their mean size (0.07 eV without RPBE)", "signs": "agree"}, "clean": {"rev-vdW-DF2": -1.24, "r²SCAN+rVV10": -1.3, "optB88-vdW": -1.27, "RPBE": -0.73}}, "rise_from_the_clean_face_eV": {"rev-vdW-DF2": 0.4, "r²SCAN+rVV10": 0.4, "optB88-vdW": 0.36, "RPBE": 0.69, "range": "0.33 eV, 71% of their mean size (0.04 eV without RPBE)", "signs": "agree"}, "in_rev-vdW-DF2": {"bonded": "N to 2 Mo", "bonded_on_the_clean_face": "N to 2 Mo", "bonds_to_the_slab_Å": {"N1–Mo(s)": [2.17, 2.2]}, "own_bonds_Å": {"N1–H2": 1.02, "N1–H3": 1.02}, "bader_charge_e": -0.54, "bader_charges_e": {"N1": -1.2, "H2": 0.33, "H3": 0.33}, "work_function_eV": {"the_layer_alone": 3.08, "with_it": 3.02}, "wavenumbers_cm-1": "197 296 461 593 635 648 1483 3330 3407", "to_the_nearest_spectators_Å": ["H2–H(l) 1.93", "H3–H(l) 2.19", "H3–H(l) 2.57"], "structure_Å": "N1 0.00 0.00 1.44; H2 -0.02 -0.84 2.03; H3 -0.08 0.81 2.06; Mo(s) -1.36 0.11 -0.25; Mo(s) 1.36 0.01 -0.29; H(l) 0.94 -2.23 2.96; H(l) 1.75 1.88 2.58; H(l) -1.44 2.78 3.00"}, "run_times": ["a search for a fragment's layers with the learned potential PET-MAD (136 atoms): 2,316 s on 16 vCPUs (AMD EPYC).", "anneals by molecular dynamics, and relaxations with a learned potential, and not DFT (109 atoms): 113 s on one shared H100.", "relaxations with a learned potential, and not DFT, 2 runs (109 to 112 atoms): 2 s each on one shared H100.", "rev-vdW-DF2 relaxation of a slab in our DFT code, 7 runs (109 to 112 atoms): 74 to 183 s each on 16 vCPUs (AMD EPYC).", "rev-vdW-DF2 single point on a slab in our DFT code, with a search for lower electronic states, 4 runs (109 to 112 atoms): 26 to 951 s each on 16 vCPUs (AMD EPYC, Intel Xeon).", "a search for a fragment's poses with the learned potential PET-MAD (67 atoms): 61 s on 16 vCPUs (AMD EPYC).", "a search for a fragment's poses among spectators with the learned potential PET-MAD (112 atoms): 563 s on 16 vCPUs (Intel Xeon).", "r²SCAN+rVV10 single point on a slab in our DFT code, with a search for lower electronic states, 2 runs (109 to 112 atoms): 159 to 290 s each on 16 vCPUs (AMD EPYC, Intel Xeon).", "optB88-vdW single point on a slab in our DFT code, with a search for lower electronic states, 2 runs (109 to 112 atoms): 46 to 49 s each on 16 vCPUs (AMD EPYC).", "RPBE single point on a slab in our DFT code, with a search for lower electronic states, 2 runs (109 to 112 atoms): 46 to 58 s each on 16 vCPUs (AMD EPYC).", "rev-vdW-DF2 force constants of an adsorbate by finite differences in our DFT code (112 atoms): 813 s on 16 vCPUs (Intel Xeon)."]}